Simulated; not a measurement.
{"material": "amorphous SiO₂/largely crystalline HfO₂ with an oxide layer of 75% Li and 25% Pb", "family": "dipole layers between amorphous silica and largely crystalline hafnia", "design": {"dopant": "Li", "codopant": "Pb", "share": 25}, "added_cations_1e14_per_cm2": {"Li": 5.44, "Pb": 1.81}, "method": "Learned potentials made this structure. NEP89 quenched the two films, and PET-MAD relaxed them, and then, with every mass set to 25 u, melted the middle of the stack at 5000 K, held it at 3200 K for 4.5 ps, cooled it to 1400 K in 9 ps and then to 100 K, and relaxed it. r²SCAN at 500 eV (PAW, Γ point, dipole correction) then relaxed it for up to 12 steps, towards 0.12 eV/Å. Atoms tagged 0 stayed where the potentials put them, and those tagged 2 moved as one body. The undoped stacks' and crystalline oxides' values were calculated beforehand in the DFT code, with the same PAW files. A threshold shift is the vacuum step of a blank, which is the same stack with a layer of HfO₂, less this stack's.", "check_against_measurements": "This method missed its check: for six elements, differences between mean shifts were 0.32 V off, where 0.25 was allowed and predicting no change gives 0.44. That supports a large change's direction, and not its size. The other quantities are unchecked. No measured shift was compared for Li. No measured shift was compared for Pb.", "limits": "There is no silicon channel, gate metal or fixed charge, and the layer was put at the interface by hand. The potentials have no explicit long-range electrostatics. PET-MAD's energies favour large dipoles more than r²SCAN's do, so it probably exaggerates differences between layers. The slab's free faces can set its gap. The melt's height is fixed by an assumed volume for each oxide, which the added thickness mostly repeats.", "note": "This is one small glass. Its step scatters from glass to glass by 0.6 to 1.2 V, depending on the layer, so only the mean of many is a prediction. A state's shares are as the DFT code divides it among the atoms, and another division would give other shares.", "zero_of_the_shifts": "The blank only adds HfO₂ to HfO₂, which should shift nothing, yet its vacuum step lies 0.26 ± 0.05 V from that of the stack with no layer, for an unknown cause. So the zero of these shifts is unsure by about that much, and those from the blank were mostly more negative than the measured ones.", "threshold_shift_of_all_cells_V": {"mean": -0.996, "standard_error": 0.079, "cells": 126, "mean_from_the_stack_with_no_layer": -0.726}, "r2SCAN": {"vacuum_step_hafnia_less_silica_eV": -0.409, "slab_gap_eV": 3.969, "highest_filled_state_shares": {"Si": 0.0, "O": 0.95, "Hf": 0.05, "Pb": 0.0, "Li": 0.0}, "lowest_empty_state_shares": {"Si": 0.01, "O": 0.39, "Hf": 0.4, "Pb": 0.19, "Li": 0.01}, "threshold_shift_V": -1.117, "largest_force_left_eV_per_angstrom": 0.118, "dopants": {"Li": {"effective_coordination_number": 2.97, "oxygen_bond_angstrom": 1.919, "share_of_its_oxygens_on_Si": 0.59, "share_of_its_oxygens_on_Hf": 0.59}, "Pb": {"effective_coordination_number": 3.55, "oxygen_bond_angstrom": 2.351, "share_of_its_oxygens_on_Si": 0.4, "share_of_its_oxygens_on_Hf": 0.6}}, "Si_O_Si_bridges": 43, "oxygens_on_one_Si": 10, "O_O_bonds": 0}, "structure_from_the_learned_potentials": {"cell_angstrom": [10.5, 10.5, 28.0], "elements": "Si Si O O Si O Si O Si Si O O O O O O Si O O Si O O Si O O O O O Si O O O O Si O O Si Si O O Si O Si Si O O Si Si O O O O O O Si O O O O O O O Si O O Si O Si Si O O Si O O O Hf Hf O Hf Hf O Hf Hf O O O O O O Hf O O O O O O O O O Hf Hf O O O Hf Hf O O O Hf O O O O Hf O Hf O O Hf Hf O Hf Hf Hf Hf O O O O O Hf O Hf O O O O O Hf O O O Hf Pb O Pb Li O Li O Li Li Li O Li O", "tags": "1010111100011110001000011011000000011001111000111010100111000110000100011122122211121221221112212221211211121222212111221211212111222211212111221111111111111", "positions_angstrom": [[2.92, 7.165, 12.561], [3.743, 7.962, 6.147], [7.957, 3.152, 13.561], [6.683, 7.696, 8.042], [1.582, 8.919, 10.498], [1.271, 7.653, 9.559], [7.332, 10.2, 11.07], [2.684, 5.572, 9.119], [7.82, 4.75, 7.2], [2.595, 2.684, 7.476], [5.491, 1.182, 6.313], [2.98, 3.162, 12.838], [7.153, 6.443, 12.736], [7.331, 8.873, 12.022], [5.808, 10.248, 10.59], [7.615, 5.301, 8.718], [2.109, 6.927, 8.456], [10.08, 1.79, 8.312], [6.173, 6.854, 10.447], [6.416, 6.373, 8.926], [4.412, 10.348, 8.275], [3.906, 3.559, 7.795], [4.159, 0.345, 6.739], [8.281, 9.865, 9.765], [10.476, 9.268, 10.676], [9.396, 4.462, 7.036], [5.09, 4.71, 12.928], [3.912, 1.386, 10.415], [6.806, 7.455, 6.43], [1.114, 6.364, 7.324], [6.284, 1.548, 8.809], [2.072, 2.208, 8.912], [2.573, 7.153, 5.294], [4.028, 4.717, 8.916], [5.128, 5.672, 8.263], [1.021, 1.636, 11.035], [9.325, 8.598, 9.654], [6.64, 1.864, 7.244], [7.368, 5.939, 6.174], [4.462, 7.243, 13.205], [2.738, 2.243, 14.259], [2.745, 8.418, 11.504], [8.016, 1.568, 13.363], [9.496, 8.738, 6.502], [3.752, 9.564, 5.847], [1.523, 3.654, 6.803], [3.772, 4.333, 12.016], [2.296, 1.238, 10.173], [4.275, 4.117, 10.447], [0.493, 5.216, 5.107], [8.718, 7.314, 10.486], [6.892, 3.44, 6.967], [2.845, 5.67, 11.934], [9.544, 8.254, 8.063], [1.056, 6.641, 5.732], [2.154, 10.18, 9.719], [9.501, 1.031, 13.814], [6.789, 0.928, 14.213], [3.296, 7.754, 7.711], [2.926, 1.389, 6.585], [8.011, 1.134, 6.847], [7.91, 1.018, 11.777], [5.646, 6.122, 13.496], [10.473, 7.84, 5.549], [5.292, 7.533, 5.814], [9.605, 1.288, 6.818], [10.063, 10.273, 6.437], [5.077, 0.679, 9.509], [0.107, 3.94, 6.099], [7.954, 8.522, 5.96], [10.096, 2.412, 5.71], [7.372, 7.373, 11.419], [0.721, 2.325, 19.235], [8.042, 7.618, 17.233], [1.984, 4.064, 21.076], [8.704, 0.563, 22.458], [0.51, 7.335, 15.048], [4.702, 7.569, 20.883], [3.457, 0.565, 22.468], [6.118, 2.314, 21.358], [5.954, 9.42, 19.059], [1.889, 2.616, 17.496], [1.812, 5.94, 17.655], [9.955, 4.067, 20.872], [0.891, 0.819, 17.081], [9.954, 0.566, 20.876], [4.753, 2.318, 22.834], [3.141, 4.473, 17.84], [4.703, 0.569, 20.88], [0.871, 5.815, 21.358], [1.425, 9.151, 15.618], [9.445, 8.749, 14.822], [5.668, 5.698, 19.201], [9.952, 7.566, 20.873], [1.983, 7.567, 21.078], [5.94, 2.402, 19.232], [10.001, 2.318, 22.832], [7.561, 9.316, 22.882], [7.56, 5.811, 22.887], [7.32, 9.616, 17.452], [6.118, 9.315, 21.36], [3.595, 10.21, 17.419], [2.06, 3.085, 15.482], [2.31, 2.315, 22.893], [9.452, 7.363, 18.79], [9.889, 0.624, 18.67], [0.856, 9.517, 19.195], [2.312, 9.316, 22.892], [8.741, 9.379, 18.96], [3.456, 7.565, 22.47], [7.233, 0.565, 21.066], [4.703, 4.072, 20.882], [1.983, 0.565, 21.08], [2.994, 7.5, 18.022], [0.87, 2.315, 21.361], [8.712, 2.25, 18.575], [7.864, 7.397, 15.314], [3.49, 2.159, 18.571], [10.002, 9.311, 22.832], [8.707, 7.562, 22.459], [9.627, 3.966, 18.848], [7.56, 2.313, 22.881], [4.867, 0.658, 18.668], [1.967, 9.152, 17.585], [0.869, 9.314, 21.361], [10.422, 0.037, 15.3], [7.233, 4.065, 21.068], [1.687, 1.022, 14.045], [0.318, 7.513, 17.276], [0.6, 5.86, 19.291], [7.23, 7.563, 21.074], [3.456, 4.065, 22.469], [10.002, 5.812, 22.829], [8.706, 4.062, 22.457], [1.701, 5.896, 15.696], [8.983, 0.162, 16.756], [4.753, 5.816, 22.844], [0.441, 4.104, 17.314], [2.31, 5.816, 22.889], [4.786, 4.014, 18.901], [4.22, 1.81, 14.769], [8.56, 5.6, 18.768], [4.755, 9.318, 22.838], [6.116, 5.813, 21.365], [6.23, 2.621, 15.522], [6.645, 8.95, 15.628], [4.745, 10.043, 14.989], [0.497, 1.456, 12.728], [6.059, 0.716, 17.026], [0.666, 4.378, 15.433], [1.622, 7.386, 13.439], [4.76, 7.438, 18.988], [9.921, 0.819, 9.943], [8.401, 4.88, 13.662], [6.251, 6.122, 14.972], [0.4, 2.958, 9.367], [9.392, 6.086, 14.79]]}, "structure_after_r2SCAN": {"cell_angstrom": [10.5, 10.5, 28.0], "elements": "Si Si O O Si O Si O Si Si O O O O O O Si O O Si O O Si O O O O O Si O O O O Si O O Si Si O O Si O Si Si O O Si Si O O O O O O Si O O O O O O O Si O O Si O Si Si O O Si O O O Hf Hf O Hf Hf O Hf Hf O O O O O O Hf O O O O O O O O O Hf Hf O O O Hf Hf O O O Hf O O O O Hf O Hf O O Hf Hf O Hf Hf Hf Hf O O O O O Hf O Hf O O O O O Hf O O O Hf Pb O Pb Li O Li O Li Li Li O Li O", "tags": "1010111100011110001000011011000000011001111000111010100111000110000100011122122211121221221112212221211211121222212111221211212111222211212111221111111111111", "positions_angstrom": [[3.036, 7.258, 12.522], [3.743, 7.962, 6.147], [8.185, 3.273, 13.351], [6.683, 7.696, 8.042], [1.608, 8.932, 10.473], [1.272, 7.654, 9.557], [7.393, 10.223, 11.058], [2.681, 5.567, 9.114], [7.82, 4.75, 7.2], [2.595, 2.684, 7.476], [5.491, 1.182, 6.313], [3.099, 3.227, 12.799], [7.245, 6.46, 12.706], [7.387, 8.894, 12.007], [5.856, 10.282, 10.606], [7.615, 5.301, 8.718], [2.109, 6.927, 8.456], [10.08, 1.79, 8.312], [6.202, 6.88, 10.442], [6.416, 6.373, 8.926], [4.412, 10.348, 8.275], [3.906, 3.559, 7.795], [4.159, 0.345, 6.739], [8.306, 9.854, 9.739], [10.503, 9.272, 10.684], [9.396, 4.462, 7.036], [5.185, 4.801, 12.942], [3.915, 1.364, 10.412], [6.806, 7.455, 6.43], [1.114, 6.364, 7.324], [6.284, 1.548, 8.809], [2.072, 2.208, 8.912], [2.573, 7.153, 5.294], [4.028, 4.717, 8.916], [5.128, 5.672, 8.263], [1.044, 1.636, 11.031], [9.36, 8.599, 9.654], [6.64, 1.864, 7.244], [7.368, 5.939, 6.174], [4.573, 7.337, 13.168], [2.916, 2.35, 14.238], [2.848, 8.463, 11.405], [8.193, 1.682, 13.268], [9.496, 8.738, 6.502], [3.752, 9.564, 5.847], [1.523, 3.654, 6.803], [3.882, 4.418, 12.014], [2.302, 1.225, 10.155], [4.339, 4.156, 10.442], [0.493, 5.216, 5.107], [8.762, 7.31, 10.474], [6.892, 3.44, 6.967], [2.949, 5.749, 11.931], [9.544, 8.254, 8.063], [1.056, 6.641, 5.732], [2.127, 10.19, 9.648], [9.66, 1.135, 13.759], [6.964, 1.083, 14.138], [3.296, 7.754, 7.711], [2.926, 1.389, 6.585], [8.011, 1.134, 6.847], [8.047, 1.035, 11.71], [5.753, 6.215, 13.503], [10.473, 7.84, 5.549], [5.292, 7.533, 5.814], [9.605, 1.288, 6.818], [10.063, 10.273, 6.437], [5.091, 0.672, 9.514], [0.107, 3.94, 6.099], [7.954, 8.522, 5.96], [10.096, 2.412, 5.71], [7.419, 7.393, 11.398], [1.019, 2.528, 19.19], [8.301, 7.802, 17.202], [2.286, 4.268, 21.03], [9.006, 0.767, 22.412], [0.674, 7.489, 15.031], [5.005, 7.773, 20.836], [3.759, 0.769, 22.421], [6.42, 2.519, 21.311], [6.24, 9.626, 19.015], [2.146, 2.803, 17.465], [2.077, 6.127, 17.588], [10.257, 4.272, 20.826], [1.144, 1.0, 17.027], [10.256, 0.77, 20.83], [5.055, 2.523, 22.788], [3.39, 4.658, 17.813], [5.005, 0.773, 20.834], [1.173, 6.019, 21.312], [1.63, 9.308, 15.558], [9.61, 8.904, 14.817], [5.942, 5.894, 19.134], [10.254, 7.771, 20.827], [2.286, 7.771, 21.032], [6.217, 2.598, 19.183], [10.304, 2.522, 22.786], [7.864, 9.52, 22.836], [7.863, 6.015, 22.841], [7.588, 9.792, 17.418], [6.42, 9.519, 21.314], [3.866, 10.377, 17.379], [2.292, 3.245, 15.438], [2.613, 2.52, 22.847], [9.73, 7.555, 18.765], [10.166, 0.817, 18.632], [1.153, 9.711, 19.144], [2.614, 9.52, 22.846], [9.02, 9.57, 18.92], [3.758, 7.77, 22.423], [7.535, 0.769, 21.02], [5.005, 4.277, 20.836], [2.285, 0.77, 21.033], [3.256, 7.69, 17.938], [1.172, 2.519, 21.315], [9.013, 2.449, 18.557], [8.028, 7.543, 15.306], [3.779, 2.344, 18.484], [10.304, 9.516, 22.786], [9.009, 7.766, 22.413], [9.914, 4.174, 18.813], [7.862, 2.517, 22.835], [5.147, 0.861, 18.633], [2.221, 9.335, 17.517], [1.172, 9.519, 21.315], [10.626, 0.191, 15.262], [7.536, 4.27, 21.021], [1.838, 1.154, 14.044], [0.568, 7.691, 17.228], [0.884, 6.056, 19.241], [7.532, 7.767, 21.028], [3.758, 4.269, 22.422], [10.304, 6.017, 22.783], [9.008, 4.267, 22.411], [1.929, 6.079, 15.626], [9.228, 0.361, 16.726], [5.055, 6.02, 22.798], [0.706, 4.301, 17.261], [2.612, 6.02, 22.842], [5.067, 4.217, 18.845], [4.398, 1.893, 14.72], [8.838, 5.8, 18.749], [5.057, 9.522, 22.792], [6.418, 6.017, 21.319], [6.396, 2.718, 15.469], [6.824, 9.103, 15.624], [4.888, 10.124, 15.026], [0.647, 1.621, 12.752], [6.313, 0.902, 16.973], [0.92, 4.538, 15.393], [1.728, 7.532, 13.372], [5.032, 7.622, 18.936], [9.905, 0.831, 10.001], [8.614, 4.991, 13.614], [6.358, 6.289, 14.976], [0.403, 2.936, 9.414], [9.551, 6.234, 14.77]]}, "run_times": ["melt and quench of 2 cells with the learned potential PET-MAD, 64 runs (157 atoms): 3,296 to 5,521 s each on 4 vCPUs (AMD EPYC, Intel Xeon).", "r²SCAN relaxation, 126 runs (157 atoms): 100 to 691 s each on 16 vCPUs (AMD EPYC, Intel Xeon).", "HSE06 single point, 4 runs (157 atoms): 333 to 671 s each on 16 vCPUs (AMD EPYC, Intel Xeon)."]}